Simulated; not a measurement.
{"formula": "CuNiPt2O6", "space_group": "Cmmm", "property": "refractive index and optical absorption", "method": {"name": "r²SCAN+U by independent particles, moved to HSE06's gap, without excitons, local fields, phonons or spin–orbit coupling", "program": "dft", "known_error": "In our test on pyrite, in which so large a shift was set by d levels, this method put the edge of absorption over 1 eV too high."}, "notes": ["The onsets share the error of HSE06's gap. In our tests on nine magnetic oxides of copper, HSE06's gap was always wider than the measured one, by 1.4 eV on average.", "The remaining notes are on the crystal's structure and ground state.", "r²SCAN binds monovalent Cu in oxides too weakly against divalent Cu and the metal, by about 0.1 eV for each Cu atom in our test against measurement. So it makes Cu₂O unstable against CuO and Cu, though the real one is stable.", "r²SCAN+U can choose the wrong magnetic order, or give one to a crystal that really has none."], "caution": "Some of these results are doubtful; see the notes after them.", "structure": {"cell": {"a": 6.961, "b": 9.735, "c": 3.11}, "sites": [["Cu", "2a", 0, 0, 0], ["Ni", "2b", 0.5, 0, 0], ["Pt", "4f", 0.25, 0.25, 0.5], ["O", "4j", 0, 0.1416, 0.5], ["O", "8p", 0.194, 0.3733, 0]], "relaxed_in": "r²SCAN+U (U = 2.4 eV on Ni)", "starting_structure": "a calculated one from the Open Quantum Materials Database"}, "values": {"refractive_index_at_long_wavelengths": 2.65, "electronic_permittivity": 7.01, "refractive_index_at_589_nm": 2.81, "refractive_index_at_589_nm_by_polarisation": {"along a": 2.7, "along b": 2.88, "along c": 2.85}, "birefringence_at_long_wavelengths": 0.133, "birefringence_at_589_nm": 0.172, "abbe_number": null, "onset_of_direct_absorption_at_1_per_μm_eV": 2.95, "onset_above_band_gap_eV": 0.73, "onset_of_direct_absorption_at_10_per_μm_eV": 3.27, "direct_absorption_at_589_nm_per_μm": 0, "efficiency_of_an_ideal_solar_cell_0.5_μm_thick_by_direct_absorption_percent": 5.1}, "ground_state": {"method": "r²SCAN+U", "program": "dft", "energy_above_hull_meV_per_atom": 46, "magnetic_order": "antiferromagnetic"}, "notes_on_the_results": {"notes": ["The shift to HSE06's gap, of 1.93 eV, is probably set by d or f levels. It would then be false for the other transitions, and this spectrum far from the real one.", "Every transition is moved up by 1.93 eV, which makes the least direct gap 2.25 eV, as in HSE06. The band gap in HSE06 is 2.22 eV, and without phonons nothing is absorbed between the two.", "The transition across r²SCAN+U's least direct gap is forbidden or nearly so: its Kane energy 2|p|²/m is under 0.01 eV. No transition at that point up to 3.0 eV higher has a mean Kane energy of 1 eV.", "Direct absorption that is under 1 per μm, but can still matter in a thick piece, begins at the least direct gap of 2.25 eV.", "Some polarisation reaches 1 per μm at 2.84 eV, and at 3.07 eV all of them do, a spread of 0.23 eV. By axis, it is first reached at 2.98 eV along a, 3.01 eV along b and 2.84 eV along c.", "Up to 9 eV, the mean ε₂, smoothed by 0.1 eV, has peaks of 11 at 5.4 eV and 6.6 at 8.1 eV.", "The mean index rises by 0.1514 from 656 to 486 nm, for an Abbe number of 12.0, which doesn't count, since the crystal absorbs at or near those wavelengths.", "Sunlight (AM1.5G) offers 10.3 mA/cm² above the band gap of 2.22 eV, of which a film 500 nm thick on a mirror, with no reflection at its front, absorbs 2.9. With only the radiative loss of a perfect absorber with that gap, a film's efficiency would be 5.1%. That is as uncertain as the absorption near the edge.", "The shift exceeds the gap that it corrects, so the strength of the absorption near the edge is uncertain. Where that absorption is strong, the index is uncertain too, even at long wavelengths. In a magnet one shift for all transitions is crude, and those within an ion's own shell, which colour many such crystals, are missing. If p, d or f levels of Pt form a band edge, spin–orbit coupling mixes them, which can brighten a weak or forbidden transition, though not one that parity forbids, and can shrink the spread between polarisations.", "The order of its spins splits polarisations that the given structure makes alike, so the spread of the onsets is unsure, and the birefringence may owe something to that order.", "If this gap lies between the filled and the empty d levels of Ni, HSE06 may overstate it, since in pyrite it sets such levels over 1 eV farther apart than GW does (Zhang and Jiang, 2021, Front. Chem. 9, 747972). The onsets would then be too high, and the index too low.", "The remaining notes are on the crystal's structure and ground state.", "The crystal has moments on Cu, which has no U, and in our tests on such compounds so narrow a gap in r²SCAN+U was typically a seventh of HSE06's."]}, "run_times": {"this_property": ["HSE06 single point with band energies (20 atoms, 40 k-points, bands at 4 k-points, spin-polarised): 60 s on 16 vCPUs (AMD EPYC).", "r²SCAN+U single point with independent-particle optics (20 atoms, 512 k-points, 190 bands, k·p interpolation between the k-points, spin-polarised): 2.8 min on 16 vCPUs (AMD EPYC).", "r²SCAN+U single point with independent-particle optics (20 atoms, 512 k-points, 1 k-point for the optics, 53 empty bands, spin-polarised): 1.7 min on 16 vCPUs (AMD EPYC).", "Together these used 88 vCPU-minutes."]}}